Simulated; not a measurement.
{"formula": "LaMg3Cu", "space_group": "P2_1/m", "property": "orbital make-up of the electronic states", "method": {"name": "r²SCAN, with Löwdin's projections of the states", "program": "our DFT code", "known_error": "In our tests on 61 crystals, our DFT code and VASP agreed within 0.05 eV on a centre and 1 point on a share nine times in ten, but another choice of orbitals often changes a share by 10 to 60% of itself, and typically moves a centre by 0.1 eV, or by 0.3 for an early metal's d and 0.7 for a metal's p."}, "notes": ["Our DFT code projects the states on free atoms' orbitals, made orthogonal by Löwdin's method, and our own script averages over energy, so counts and shares are approximate.", "A shell's centre is the mean energy of the middle 80% of its filled states, over all its element's atoms, and its marks are the means around their 10% and 90% points. Its count includes its share of the bonds, so a formally empty shell has one too.", "Energies are from the Fermi level, and states are counted down to −12 eV, or −17 for La 5d. A shell may have gaps between its marks, so its centre is a mean and needn't be a level. Weight in a distant band can pull a mark far out, and the centre too.", "Densities of states are of both spins, and are converged to about 5%, except beside narrow peaks and in dips. Those at the Fermi level are averaged over about 0.1 eV, so beside a steep edge they take in its tail.", "The d shell of La is wide enough to take in part of the neighbours' states, so its weight in the filled states and at the Fermi level can be too high.", "The f shell of La is empty in the free atom, so its count is mixed in from other states, and its weight in the filled states and at the Fermi level depends much on the projection."], "caution": "Some of these results are doubtful; see the notes after them.", "values": {"filled_shells": {"La 5d": {"electrons_per_atom": 2.9, "centre_eV": -1.75, "lower_mark_eV": -4.0, "upper_mark_eV": -0.3}, "La 4f": {"electrons_per_atom": 0.2, "centre_eV": -1.28, "lower_mark_eV": -3.3, "upper_mark_eV": -0.2}, "Cu 3d": {"electrons_per_atom": 9.8, "centre_eV": -3.25, "lower_mark_eV": -3.6, "upper_mark_eV": -2.8}}, "states_at_the_fermi_level_per_eV_per_atom": 0.52, "mean_states_per_eV_per_atom_in_ranges_from_the_fermi_level": {"−1.5 to 0 eV": 0.51, "−0.3 to 0 eV": 0.51, "0 to 0.3 eV": 0.68, "0 to 1.5 eV": 0.67}, "shares_at_the_fermi_level_percent": {"La 5d": 45, "La 4f": 4, "Cu 3d": 3, "the rest": 48}, "states_at_the_fermi_level_per_eV_per_atom_of_its_element": {"La 5d": 1.18, "La 4f": 0.1, "Cu 3d": 0.071}}, "structure": {"cell": {"a": 5.688, "b": 5.953, "c": 7.496, "beta": 111.8}, "sites": [["La", "2e", 0.0883, 0.25, 0.3782], ["Mg", "2e", 0.0447, 0.25, 0.8872], ["Mg", "4f", 0.4841, 0.5049, 0.1989], ["Cu", "2e", 0.6638, 0.25, 0.5367]], "relaxed_in": "r²SCAN", "starting_structure": "a calculated one from the Alexandria database"}, "ground_state": {"method": "r²SCAN", "program": "our DFT code", "energy_above_hull_meV_per_atom": 51, "magnetic_order": "none"}, "notes_on_the_results": {"notes": ["Within 1.5 eV of the Fermi level the density of states, per eV and atom and averaged over about 0.1 eV, is highest (0.89) at the upper end of that range. Within 1.5 eV of the Fermi level it is lowest (0.39) at the lower end of that range.", "The rest of the states lies in shells that aren't named, such as most elements' outer s, or in no orbital, as between the atoms. At the Fermi level it is so large that the named shells are a poor description. Most metals' empty p shells aren't projected on, so their neighbours' counts and shares take in part of that weight."]}, "run_times": {"this_property": ["Our DFT code, r²SCAN single point with density of states (10 atoms, 210 k-points, 1,430-point k-mesh for the density of states): 38 s on 16 vCPUs (AMD EPYC)."]}}